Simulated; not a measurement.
{"formula": "Y2Ni2Pt5Cu", "space_group": "P4/mbm", "property": "relaxed structure and formation energy", "method": {"name": "r²SCAN", "program": "our DFT code", "known_error": "On magnetic metals in our tests, it missed measured formation enthalpies by 0.08 eV per atom and volumes by 2% on average. Its competing phases and elements may have used any of our builds. Put on one zero, their energies agreed within 0.13 meV per atom in nine of ten, but about one magnetic run in fifty ended in another state."}, "notes": ["A learned potential took the relaxation's first steps, and DFT finished it. No distortion of lower symmetry was looked for, except any that an order of spins or orbitals brings, so the crystal may be unstable against one.", "The values with spin–orbit coupling rest on a further run, with no atom moved and the spins started along c. All the others leave it out. In our tests on six compounds, our DFT code and VASP differed by 0.01 eV per atom on average in the coupling's effect on the formation energy.", "The hull is built from a list of measured and predicted phases of these elements, in the same method. Most of those were relaxed by a learned potential and then loosely by DFT, which in a few left the potential's cell as it was.", "In our tests the cohesive energies of 22 transition metals missed by 0.4 eV per atom on average, and a compound carries its elements' errors in proportion.", "The states at the Fermi level are averaged over about 0.1 eV.", "A label such as Pt1 counts that element's sites, in the structure's order.", "The formation energy is relative to hcp Y (ferromagnetic in r²SCAN, unlike the real metal; the moments lower that metal by about 40 meV per Y atom), ferromagnetic fcc Ni, fcc Pt and fcc Cu.", "Our list of phases has no other structure of this formula, so none was compared.", "r²SCAN can give a metal moments that are too large, or that the real one lacks, and can choose the wrong order."], "values": {"formation_energy_eV_per_atom": -0.753, "energy_above_hull_meV_per_atom": 37, "cohesive_energy_eV_per_atom": 5.74, "band_gap_eV": 0.0, "states_at_fermi_level_per_eV_per_atom": 0.51, "unenhanced_sommerfeld_coefficient_mJ_per_K2_per_mol_of_atoms": 1.2, "density_g_per_cm3": 13.74, "volume_Å3_per_atom": 16.13, "magnetic_order": "ferromagnetic", "kind_of_order_is_decided_in_this_method": true, "net_moment_μB_per_formula_unit": 1.31, "formation_energy_with_spin_orbit_eV_per_atom": -0.733, "band_gap_with_spin_orbit_eV": 0.0, "states_at_fermi_level_with_spin_orbit_per_eV_per_atom": 0.52, "dimensions_of_bonding": 3, "is_polar": false, "nearest_neighbours_Å": {"Ni–Pt": 2.51, "Y–Ni": 2.58, "Pt–Cu": 2.75}, "neighbours": {"Y": "3 Ni (1 at 2.58 and 2 at 2.77 Å), 10 Pt (2 at 2.99, 4 at 3.06 and 4 at 3.13 Å) and 2 Cu at 3.36 Å", "Ni": "6 Pt (2 at 2.51 and 4 at 2.56 Å) and 3 Y (1 at 2.58 and 2 at 2.77 Å)", "Pt1": "4 Ni at 2.51 Å, 4 Pt at 2.77 Å and 4 Y at 2.99 Å", "Pt2": "2 Ni at 2.56 Å, 2 Cu at 2.75 Å, 4 Pt (2 at 2.75, 1 at 2.77 and 1 at 2.98 Å) and 4 Y (2 at 3.06 and 2 at 3.13 Å)", "Cu": "8 Pt at 2.75 Å and 4 Y at 3.36 Å"}, "shortest_distances_of_other_pairs_Å": {"Ni–Ni": 3.19, "Ni–Cu": 3.61, "Y–Y": 3.88, "Cu–Cu": 3.88}, "lowest_mixture_of_other_formulas": [{"formula": "YPt2", "space_group": "Cmcm", "share_of_atoms": 0.343, "formation_energy_eV_per_atom": -1.216, "structure_is_from": "our own calculations"}, {"formula": "YPt3", "space_group": "Pm-3m", "share_of_atoms": 0.343, "formation_energy_eV_per_atom": -1.057, "structure_is_from": "the Materials Project"}, {"formula": "Ni", "share_of_atoms": 0.2}, {"formula": "PtCu7", "space_group": "Fm-3m", "share_of_atoms": 0.114, "formation_energy_eV_per_atom": -0.088, "structure_is_from": "Alexandria"}], "energy_above_that_mixture_meV_per_atom": 37}, "structure": {"cell": {"a": 9.114, "c": 3.883}, "sites": [["Y", "4g", 0.1761, 0.6761, 0], ["Ni", "4g", 0.3764, 0.8764, 0], ["Pt", "2c", 0, 0.5, 0.5], ["Pt", "8j", 0.0655, 0.2033, 0.5], ["Cu", "2a", 0, 0, 0]], "relaxed_in": "r²SCAN", "before_relaxation": {"source": "a calculated one from the Alexandria database", "space_group": "P4/mbm", "cell": {"a": 9.182, "c": 3.928}, "sites": [["Y", "4g", 0.1764, 0.6764, 0], ["Ni", "4g", 0.3777, 0.8777, 0], ["Pt", "2c", 0, 0.5, 0.5], ["Pt", "8j", 0.0663, 0.2034, 0.5], ["Cu", "2a", 0, 0, 0]]}}, "notes_on_the_results": {"notes": ["The YPt₂ in the mixture lies 45 meV per atom below a measured form, which is in space group Fd-3m (COD 2310882)."]}, "run_times": {"relaxation_and_ground_state": ["The learned potential PET-OMat, first guess at the structure, which DFT may not use (20 atoms): 10 s on 4 vCPUs (AMD EPYC).", "Our DFT code, r²SCAN single point, 2 runs (20 atoms): 34 s (126 k-points, light settings) and 35 s (32 k-points, spin-polarised) on 4 vCPUs (Intel Xeon).", "Our DFT code, r²SCAN single point, 14 runs (spin-polarised): from 17 s (20 atoms, 144 k-points, light settings) to 2.8 min (40 atoms, 81 k-points, light settings) on 16 vCPUs (Intel Xeon), summing to 16 min.", "Our DFT code, r²SCAN relaxation, 3 runs (spin-polarised): from 44 s (20 atoms, 108 k-points, 5 steps) to 4.1 min (40 atoms, 144 k-points, 4 steps) on 16 vCPUs (Intel Xeon), summing to 6.3 min.", "Our DFT code, r²SCAN single point (40 atoms, 72 k-points, spin-polarised, light settings): 2.3 min on 16 vCPUs (Intel Xeon).", "Our DFT code, r²SCAN single point with band energies (20 atoms, 288 k-points, bands at 96 k-points, spin-polarised): 2.4 min on 16 vCPUs (Intel Xeon).", "Our DFT code, r²SCAN single point with density of states (20 atoms, 64 k-points, 512-point k-mesh for the density of states, spin-polarised): 29 s on 16 vCPUs (Intel Xeon).", "Our DFT code, r²SCAN+SOC single point with density of states (20 atoms, 64 k-points, 512-point k-mesh for the density of states): 2.0 min on 16 vCPUs (Intel Xeon).", "Together these used 7.8 vCPU-hours."]}}